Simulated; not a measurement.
{"fragment": "(CH3)3CNH", "formula": "C4H10N", "face": "tetragonal MoSi₂(110)", "about": "Part of a network of reactions for the thermal atomic layer deposition of MoSi2 on itself. The slab was cut from the crystal at rev-vdW-DF2's lattice (a = 3.215, c = 7.867 Å), and is 6.8 Å thick, with its lowest 50% of atoms held and Mo and Si outermost. In rev-vdW-DF2 its surface energy is 8% above that of the lowest face that was tried, (112), at chemical potentials midway between those of the film's equilibria with its two neighbouring solids. In rev-vdW-DF2's tests of this slab with Cl, CO and an adatom, a finer k-mesh than the energies' moved an energy of adsorption by up to 0.005 eV (0.2%), a wider cell (where the site was the same) by 0.007 eV (0.3%), and more held layers by 0.04 eV (2.1%), where the percentages are of those energies' mean size. The film is taken to be this form of the crystal, though it may grow in another, or be amorphous.", "method": "Plane-wave PAW DFT. rev-vdW-DF2 made the structures and vibrations, from starts that learned potentials proposed, and r²SCAN+rVV10, optB88-vdW and RPBE are single points on those structures. optB88-vdW is close kin to rev-vdW-DF2, so their agreement shows little, and RPBE has no dispersion, so it binds large fragments too weakly. A star marks what is adsorbed. Each fragment is alone in its cell on a clean face, where a film that grows is crowded and rough. Energies are electronic, with no zero-point energy unless they say so. The slab is Mo28Si56, with its lowest 42 atoms held, in a cell of 1.25 nm² by 25 Å, with a dipole correction. Its k-mesh is 2×2 shifted for structures and 3×3 for energies, which are extrapolated from a Gaussian smearing of 0.2 eV. Each energy had a search for lower electronic states. rev-vdW-DF2's also tested for a magnet, and the other methods have spin only where it found one. Free molecules and solids were relaxed in rev-vdW-DF2 too, in cells and meshes of their own, and each method has one cutoff for them and the slab. Atoms count as bonded within 1.22 times the sum of their covalent radii plus 0.1 Å, and hollows of different stacking aren't told apart. Wavenumbers are with the slab held still, so by the reduced mass the stretch of a bond to one of its atoms is too low, by up to about half where that atom is much the lighter.", "search": "The learned potential PET-MAD relaxed 112 starts, which were made by docking it at random sites. It then tried 96 changes to the lowest. Another learned potential relaxed 144 more starts. DFT relaxed 4 of the proposed structures.", "known_errors": ["Against 9 binding energies of H, O and small molecules on Ru, Rh and Ir, derived from measurements, the mean absolute error was 0.33 eV (29% of the mean size) in rev-vdW-DF2, 0.49 (43%) in r²SCAN+rVV10, 0.33 (29%) in optB88-vdW and 0.29 (25%) in RPBE. In rev-vdW-DF2, all of them were too strong. RPBE's error is mostly that of NH₃ and two alkanes, which it binds too weakly or not at all. In rev-vdW-DF2, 7 differences between them of over 0.2 eV (0.61 on average) were 25% off, and 100% had the right sign. So rev-vdW-DF2 missed our pass mark (0.2 eV and 25%, with differences under 50% off and 85% right in sign). Trends between faces are barely tested. No measured case had a halogen, a precursor or a large ligand, or was on Mo or a compound.", "A random 75 early fragments were searched again, about three times as hard and from another seed. In rev-vdW-DF2 that found a state over 0.1 eV lower (3% of a mean formation energy) in 6 of them, by at most 0.8 eV. The larger ones among them had had about 50 to 65 starts on PET-MAD, where later ones have 112."], "formation_energy_eV": {"reaction": "4 CH4(g) + NH3(g) → (CH3)3CNH* + 4.5 H2(g)", "rev-vdW-DF2": 1.62, "r²SCAN+rVV10": 1.93, "optB88-vdW": 1.57, "RPBE": 3.54, "range": "1.97 eV, 91% of their mean size (0.36 eV without RPBE)", "signs": "agree"}, "in_rev-vdW-DF2": {"bonded": "H to 1 Mo; N to 1 Mo and 1 Si", "bonds_to_the_slab_Å": {"H8–Mo(s)": [2.17], "N14–Si(s)": [1.84], "N14–Mo(s)": [2.42]}, "own_bonds_Å": {"C1–C5": 1.54, "C5–C6": 1.54, "C5–C10": 1.53, "C5–N14": 1.52}, "bader_charge_e": -0.71, "bader_charges_e": {"C1": 0.02, "C5": 0.32, "C6": -0.01, "C10": 0.01, "N14": -1.36}, "work_function_eV": {"clean": 4.45, "with_it": 3.77}, "d_band_centre_of_the_bonded_atoms_when_clean_eV": -0.11, "largest_move_of_a_slab_atom_Å": 0.17, "wavenumbers_cm-1": "60 80 91 185 206 236 263 303 352 368 410 465 492 574 698 755 849 890 908 918 984 1016 1145 1167 1212 1285 1347 1348 1373 1400 1422 1427 1442 1450 1462 2649 2921 2934 2960 2988 3001 3004 3013 3016 3285", "poses_and_their_eV_above_it_on_the_structures_mesh": [["H to 1 Mo; N to 1 Mo and 1 Si", 0.0], ["N to 1 Mo and 1 Si", 0.03], ["N to 1 Mo", 0.29]], "structure_Å": "C1 0.00 0.00 4.06; H2 -0.43 -0.38 5.00; H3 0.92 -0.56 3.85; H4 0.26 1.06 4.21; C5 -1.00 -0.15 2.91; C6 -1.34 -1.64 2.76; H7 -1.82 -2.02 3.68; H8 -2.12 -1.80 1.96; H9 -0.44 -2.25 2.58; C10 -2.26 0.66 3.22; H11 -3.06 0.49 2.48; H12 -2.04 1.74 3.23; H13 -2.66 0.37 4.21; N14 -0.30 0.38 1.67; H15 0.61 0.75 1.99; Mo(s) -1.72 -2.39 -0.09; Si(s) 0.04 -0.54 0.11; Mo(s) -0.83 2.02 -0.03"}, "run_times": ["a search for a fragment's poses with the learned potential PET-MAD (99 atoms): 614 s on 16 vCPUs (AMD EPYC).", "relaxations with a learned potential, and not DFT (99 atoms): 11 s on one shared H100.", "rev-vdW-DF2 relaxation of a slab, 5 runs (84 to 99 atoms): 23 to 491 s each on 16 vCPUs (AMD EPYC, Intel Xeon).", "rev-vdW-DF2 single point on a slab, with a search for lower electronic states, 3 runs (84 to 99 atoms): 23 to 889 s each on 16 vCPUs (AMD EPYC, Intel Xeon).", "r²SCAN+rVV10 single point on a slab, with a search for lower electronic states, 2 runs (84 to 99 atoms): 89 to 260 s each on 16 vCPUs (AMD EPYC, Intel Xeon).", "optB88-vdW single point on a slab, with a search for lower electronic states, 2 runs (84 to 99 atoms): 34 to 111 s each on 16 vCPUs (AMD EPYC, Intel Xeon).", "RPBE single point on a slab, with a search for lower electronic states, 2 runs (84 to 99 atoms): 37 to 123 s each on 16 vCPUs (AMD EPYC, Intel Xeon).", "rev-vdW-DF2 force constants of an adsorbate by finite differences in the DFT code, 3 runs (99 atoms): 753 to 872 s each on 16 vCPUs (Intel Xeon)."]}